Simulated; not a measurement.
{"formula": "Y2(CN2)3", "space_group": "C2/m", "property": "point defect", "of": {"defect": "Zr on Y's site"}, "method": {"name": "r²SCAN supercell at one k-point, searched from several starting structures in PBEsol, corrected for its size, and set against HSE06's band edges", "program": "VASP 6.6.1, with our DFT code for the band edges and the permittivity, and pydefect 0.10.1 for the correction", "known_error": "Twenty donors' levels were 0.15 eV from measured ones on average, but the seven deeper than 0.1 eV were 0.4 off and the worst 1.4; formation energies were 0.5 eV off for Schottky and Frenkel pairs, nearly all in halides, and a like calculation of neutral oxygen vacancies was 0.8 eV off."}, "notes": ["Charges from +1 to −1 were calculated, in a supercell of 66 atoms whose images lie 10.1 Å apart. There, at one mean-value k-point, away from Γ, VASP relaxed nine defect structures with PBEsol, and then, with r²SCAN, the best at each charge that the defect held. A relaxation stops, often at its first step in the second functional, once it is predicted to gain under 4 meV more in the first or 8 meV in the second, and that gain is counted. One that runs out of steps may have up to 50 meV left. The size correction (after Kumagai and Oba) uses a static permittivity of 7.9 to 15.9 by axis.", "The remaining notes are on the crystal's structure and ground state.", "The gap in r²SCAN is typically 20 to 30% too narrow, by our tests."], "caution": "Some of these results are doubtful; see the notes after them.", "values": {"host_band_gap_eV": 3.57, "stable_charges": [1, 0], "further_charges_may_be_stable": true, "transition_levels": [{"charges": "+1/0", "above_valence_band_eV": 2.59, "below_conduction_band_eV": 0.98, "kind": "electron localised at the defect"}], "formation_energy_with_fermi_level_at_valence_band_top_eV": {"+1": -0.32, "0": 2.27}, "formation_energy_with_fermi_level_in_mid_gap_eV": 1.46, "growth_for_these_energies": {"chemical_potentials_from_elements_at_0_K_eV": {"Zr": -3.53, "Y": -3.31}, "in_equilibrium_with": ["elemental C", "solid YN from the Materials Project", "solid YZr₄N₆ from Alexandria"]}, "unpaired_electrons": {"+1": 0, "0": 1}, "capture_of_a_carrier": {"charge_before": 0, "captures": "hole", "zero_phonon_line_eV": 2.59, "relaxation_energy_eV": 0.37, "mean_phonon_energy_meV": 106, "huang_rhys_factor": 3.5, "classical_barrier_to_nonradiative_capture_eV": 3.29, "emission_peak_if_radiative_eV": 2.22, "emission_width_at_300_K_eV": 0.48}}, "structure": {"cell": {"a": 14.299, "b": 3.779, "c": 5.22, "beta": 95.95}, "sites": [["Y", "4i", 0.1342, 0, 0.5704], ["C", "2a", 0, 0, 0], ["C", "4i", 0.3284, 0, 0.9057], ["N", "4i", 0.0118, 0, 0.2354], ["N", "4i", 0.31, 0, 0.6682], ["N", "4i", 0.3434, 0, 0.1377]], "relaxed_in": "r²SCAN", "starting_structure": "a calculated one from the Materials Cloud three-dimensional crystals database, as copied in the data set Massive Atomic Diversity"}, "ground_state": {"method": "r²SCAN", "program": "our DFT code", "energy_above_hull_meV_per_atom": 0, "magnetic_order": "none"}, "notes_on_the_results": {"notes": ["Aligned by the mean electrostatic potential, HSE06's valence-band top lies 0.47 eV below r²SCAN's, and its conduction-band bottom 0.31 eV above r²SCAN's, whose gap is 2.79 eV with the supercell's settings. Unless it is said below, a deep level stays put while those edges move, so its depth changes by that edge's shift.", "At the level (+1/0) the electron is localised on a single Zr (one with 7 N neighbours). Its energy is taken from the orbital that it fills, in the distorted cell with that orbital empty, since r²SCAN would spread it out, and moves with the conduction-band bottom from r²SCAN to HSE06. It isn't known whether the defect can turn negative, since no starting structure put a second electron into the first one's distortion.", "At a charge of +1, it has 7 N at 2.19 to 2.40 Å, where Y had 7 N at 2.34 to 2.51 Å. At a charge of 0 the defect has the localised electron. 55% of its orbital is on one Zr, with 7% on one Y, 5.2 Å away. The Zr's 7 bonds to N, of 2.19 to 2.40 Å, lengthen by between 0.00 and 0.05 Å.", "By these energies the crystal can't form from N₂ at 1000 K and 1 bar (−1.03 eV for N), so the growth that needs the least of that gas is taken, whether or not it is the best.", "At a charge of 0 the defect can capture a hole from the valence-band top, which frees 2.59 eV. The atoms then move, by 0.8 amu^½ Å in mass-weighted distance, and give 0.37 eV to phonons, so the emission peaks at 2.22 eV. Of that relaxation, 0.26 eV is the correction for the cell's size, mostly for the ions' polarisation beyond it. The motion and its forces are only those within the cell. By the forces that set off that motion, the phonons' mean energy is 106 meV, and so the Huang–Rhys factor is 3.5. That makes the band 0.47 eV wide at half its height in the cold, and 0.48 eV at 300 K. The two states' parabolas cross 3.3 eV up, which is the classical barrier to capture without light. Any error in HSE06's gap passes into these energies. Stiff modes rule the phonons' mean energy, so the Huang–Rhys factor is a lower bound. The hole is taken from its band's edge, though by this method it first traps itself in this crystal, by 0.38 eV, which would lower the zero-phonon line by as much. In our tests in GaN, this method's emission peaks were 0.15 to 0.9 eV too low.", "Where Zr has a partly filled d or f shell, its levels are less sure, since r²SCAN misplaces such a shell. At a charge of −1 the extra electrons spread widely from each of the search's usual starting structures that settled in PBEsol, whose conduction band lies too low. So four distorted starting structures were relaxed again at a k-point where that band lies 0.66 eV higher. None gave a settled structure with those electrons localised in the gap. A DX centre isn't ruled out.", "With the Fermi level less than 0.32 eV above the valence-band top its energy is below zero, so it would form until it had pushed the Fermi level back.", "Only the nearest neighbours are listed, so longer bonds may be left out. HSE06 often makes so wide a gap too narrow, by a few tenths of an eV or, in the widest, by over 2 eV, so levels may lie further from one edge or both than is given, and one just inside the true gap may be missed. The edges' error also passes into the formation energies of charged states, and of those with a shallow or localised carrier."]}, "run_times": {"this_property": ["Our DFT code, r²SCAN single point (11 atoms, 72 k-points): 6 s on 4 vCPUs (Intel Xeon).", "Our DFT code, HSE06 single point with band energies (11 atoms, 72 k-points, bands at 3 k-points): 37 s on 16 vCPUs (AMD EPYC).", "Our DFT code, r²SCAN single point with band energies (11 atoms, 162 k-points, bands at 4 k-points): 8 s on 4 vCPUs (AMD EPYC).", "Our DFT code, r²SCAN DFPT Γ-point phonons, permittivity and Born charges with their ground state (11 atoms, 135 k-points, further k-points of its own for the field's response): 19 s on 16 vCPUs (AMD EPYC).", "pydefect, finite-size charge corrections, 15 runs: 2 to 4 s each on 4 vCPUs (Intel Xeon), summing to 35 s.", "Its runs, timed or not, include those on the perfect crystal, and any on an element, but not those behind its hull of competing phases."]}}